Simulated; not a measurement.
{"formula": "Ti2AlC", "space_group": "P6_3/mmc", "property": "the elastic constants, and the bulk, shear and Young's moduli", "method": {"name": "small strains, starting from the crystal as relaxed in rVV10", "program": "VASP 6.6.1", "run_in": "rVV10", "as_run": ["VASP strained the relaxed crystal, in rVV10."], "in_general": "The cell is strained slightly along each independent direction, its atoms are relaxed, and the elastic constants are read from the stresses, in the ground state's own method and magnetic order. The moduli are Hill's means for a dense polycrystal at 0 K. They say how a perfect crystal gives at first, and nothing of when it yields or breaks. Our DFT code, VASP or ABINIT gives the forces and stresses, and our own scripts fit the constants to them. Outside our DFT code they also relax the atoms, and they correct VASP's stress for its cutoff."}, "notes": ["VASP strained the relaxed crystal, in rVV10."], "structure": {"cell": {"a": 3.075, "c": 13.725}, "sites": [["Ti", "4f", "1/3", "2/3", 0.5843], ["Al", "2c", "1/3", "2/3", 0.25], ["C", "2a", 0, 0, 0]], "relaxed_in": "rVV10", "starting_structure": "a calculated one from the Materials Project"}, "values": {"bulk_modulus_in_GPa": 138, "shear_modulus_in_GPa": 113, "Young's_modulus_in_GPa": 267}, "notes_on_the_results": {"notes": ["Elastic constants in GPa (atoms relaxed under strains of about 2%, x along a and y in the plane of a and b): C₁₁ = 298, C₁₂ = 61.6, C₁₃ = 62.0, C₃₃ = 274, C₄₄ = 111.", "A polycrystal, by Hill's mean: bulk modulus 138 GPa, shear modulus 113 GPa, Young's modulus 267 GPa, Poisson's ratio 0.18."]}, "run_times": {"this_calculation": ["The learned potential PET-OMat, finite-difference Hessian to precondition DFT's relaxation, 4 runs (8 atoms): 8 to 10 s each on 4 vCPUs (AMD EPYC), summing to 35 s.", "VASP, rVV10 relaxation in a fixed cell for the elastic constants, 4 runs (8 atoms, 2,420 k-points, 3 steps): 5.2 to 30 min each on 16 vCPUs, summing to 61 min.", "Together these used 16 vCPU-hours."]}}